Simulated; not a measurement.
{"material": "amorphous SiO₂/largely crystalline HfO₂ with an oxide layer of 50% Mg and 50% Tm, at 3.6×10¹⁴ cations/cm²", "family": "thinner and thicker dipole layers between amorphous silica and largely crystalline hafnia", "design": {"dopant": "Mg", "codopant": "Tm", "share": 50, "cations": 4}, "added_cations_1e14_per_cm2": {"Mg": 1.81, "Tm": 1.81}, "method": "Learned potentials made this structure. NEP89 quenched the two films, and PET-MAD relaxed them, and then, with every mass set to 25 u, melted the middle of the stack at 5000 K, held it at 3200 K for 4.5 ps, cooled it to 1400 K in 9 ps and then to 100 K, and relaxed it. r²SCAN in our DFT code at 500 eV (PAW, Γ point, dipole correction) then relaxed it for up to 12 steps, towards 0.12 eV/Å. Atoms tagged 0 stayed where the potentials put them, and those tagged 2 moved as one body. The undoped stacks' and crystalline oxides' values were calculated beforehand in our DFT code, with the same PAW files. A threshold shift is the vacuum step of a blank, which is the same stack with a layer of HfO₂, less this stack's. The learned potential is poor for open 4f shells, so it melted Lu in place of Tm, and only the DFT relaxation tells the two apart. There Tm is trivalent, with its 4f electrons held in the core, so their levels are left out of the gap. The blank's layer has as many cations as this one. What HSE06 adds to the blank is taken from a blank with eight. No cell was tested for whether bonds still join the silica to the hafnia.", "check_against_measurements": "At this dose the method failed its check. With La, Al and Y, mean shifts from the blank were 0.165 V off, where predicting no shift gives 0.166, though the three came out in the measured order. From the stack with no layer, which wasn't the check's zero, they were 0.05 V off. The measured values were interpolated or scaled from other doses, and the other elements and quantities are unchecked at this one. Measured with Mg alone, in other stacks: −0.2 V (Ritzenthaler et al., ICICDT 2015) and −0.5 V (Sato et al., VLSI Symposium 2008), both at unknown doses. No measured shift was compared for Tm.", "limits": "There is no silicon channel, gate metal or fixed charge, and the layer was put at the interface by hand. The potentials have no explicit long-range electrostatics. PET-MAD's energies favour large dipoles more than r²SCAN's do, so it probably exaggerates differences between layers. The slab's free faces can set its gap. The melt's height is fixed by an assumed volume for each oxide, which the added thickness mostly repeats.", "note": "This is one small glass. Its step scatters from glass to glass by 0.6 to 1.2 V, depending on the layer, so only the mean of many is a prediction. A state's shares are as our DFT code divides it among the atoms, and another division would give other shares.", "caution": "Some of these results are doubtful; see the notes after them.", "zero_of_the_shifts": "The blank only adds HfO₂ to HfO₂, which should shift nothing, yet its vacuum step lies 0.21 ± 0.05 V from that of the stack with no layer, for an unknown cause. So the zero of these shifts is unsure by about that much, and those from the blank were mostly more negative than the measured ones.", "threshold_shift_of_all_cells_V": {"mean": -0.26, "standard_error": 0.084, "cells": 127, "mean_from_the_stack_with_no_layer": -0.047}, "r2SCAN": {"vacuum_step_hafnia_less_silica_eV": -0.739, "slab_gap_eV": 4.001, "highest_filled_state_shares": {"O": 0.94, "Si": 0.0, "Hf": 0.06, "Tm": 0.0, "Mg": 0.0}, "lowest_empty_state_shares": {"O": 0.4, "Si": 0.0, "Hf": 0.6, "Tm": 0.0, "Mg": 0.0}, "threshold_shift_V": -1.341, "largest_force_left_eV_per_angstrom": 0.067, "dopants": {"Mg": {"effective_coordination_number": 4.01, "oxygen_bond_angstrom": 1.995, "share_of_its_oxygens_on_Si": 0.89, "share_of_its_oxygens_on_Hf": 0.33}, "Tm": {"effective_coordination_number": 4.34, "oxygen_bond_angstrom": 2.172, "share_of_its_oxygens_on_Si": 0.89, "share_of_its_oxygens_on_Hf": 0.22}}, "Si_O_Si_bridges": 39, "oxygens_on_one_Si": 18, "O_O_bonds": 0}, "structure_from_the_learned_potentials": {"cell_angstrom": [10.5, 10.5, 28.0], "elements": "O O O O O Si O Si O O O O Si O Si O Si O Si O O O O Si O Si Si Si O Si O O O Si O Si Si O Si Si O O Si O O Si O Si O O O O O O O Si Si O O O O Si O O O O O O Si O O Si O Hf O O O O Hf Hf O O Hf O O Hf O O Hf O Hf O O O O O Hf O Hf O O O O O O O Hf O O O Hf Hf Hf O O Hf O Hf Hf O O O Hf Hf Hf O O O O O O Hf Hf Hf O O Hf O O O O O O Hf Tm O Tm Mg O O O Mg O", "tags": "000101110101011001100000000101101110000000101101110011000101111110111101122221211211221121212222121122221221211221121212221111222112111211111212111111111", "positions_angstrom": [[1.98, 3.914, 8.072], [7.871, 2.614, 8.189], [5.545, 5.747, 6.694], [4.558, 6.658, 9.559], [4.013, 0.08, 6.113], [1.034, 1.469, 12.2], [3.734, 4.326, 10.798], [0.94, 4.524, 11.81], [9.98, 6.447, 5.312], [8.63, 4.147, 10.419], [4.756, 4.007, 8.461], [6.519, 8.833, 10.527], [0.583, 4.335, 8.801], [7.897, 8.188, 12.675], [5.326, 8.113, 9.462], [0.914, 9.46, 9.051], [7.845, 2.907, 6.574], [0.392, 2.949, 11.766], [3.902, 10.448, 9.386], [8.814, 4.104, 6.053], [8.344, 1.584, 5.739], [6.611, 7.559, 8.371], [1.002, 4.284, 5.658], [5.262, 9.753, 6.73], [1.362, 9.98, 6.537], [8.335, 0.04, 6.261], [10.143, 5.045, 6.152], [0.325, 9.455, 10.552], [5.351, 8.254, 6.106], [2.604, 5.568, 14.033], [0.601, 0.452, 11.014], [2.798, 0.661, 8.365], [8.198, 6.711, 10.552], [5.84, 1.396, 13.916], [0.009, 1.058, 13.408], [9.176, 7.733, 5.95], [5.084, 4.227, 6.892], [10.095, 8.07, 7.247], [2.203, 3.553, 6.484], [0.196, 9.522, 7.602], [6.27, 3.27, 6.324], [4.989, 9.603, 8.316], [4.81, 4.87, 15.992], [9.394, 0.018, 7.516], [8.255, 1.678, 10.633], [4.716, 5.005, 9.789], [2.123, 1.965, 6.178], [1.557, 8.151, 12.948], [4.469, 0.951, 14.617], [4.683, 1.088, 10.203], [6.756, 10.362, 6.601], [8.835, 9.25, 5.332], [1.169, 8.358, 11.382], [6.604, 2.193, 15.099], [10.26, 2.956, 8.974], [2.582, 0.539, 6.766], [6.294, 7.138, 6.823], [3.979, 9.029, 10.211], [7.734, 7.048, 6.142], [4.072, 5.06, 14.549], [6.234, 4.929, 10.35], [7.614, 5.269, 11.024], [7.675, 5.124, 12.62], [10.226, 5.231, 12.583], [2.577, 1.598, 12.364], [10.331, 5.324, 7.754], [2.615, 6.964, 13.16], [0.974, 4.988, 10.247], [8.747, 2.768, 9.54], [2.156, 4.492, 12.884], [3.7, 4.014, 6.075], [7.978, 8.208, 11.062], [9.028, 5.026, 17.223], [1.797, 7.42, 21.161], [5.294, 0.737, 22.688], [0.046, 1.05, 20.862], [5.293, 3.544, 22.626], [4.32, 6.125, 16.976], [8.797, 2.17, 21.156], [3.31, 3.464, 18.587], [2.148, 4.904, 18.094], [1.794, 0.737, 22.683], [8.854, 6.888, 16.98], [7.324, 2.532, 17.624], [5.298, 8.797, 22.634], [5.298, 7.421, 21.165], [6.684, 0.076, 13.323], [3.055, 8.336, 16.516], [3.547, 10.085, 22.26], [1.653, 7.469, 19.032], [0.048, 10.087, 22.258], [4.922, 1.842, 18.974], [3.546, 1.051, 20.868], [8.797, 5.984, 22.686], [5.292, 5.983, 22.688], [7.05, 8.829, 20.683], [0.211, 9.026, 18.623], [0.046, 6.303, 20.866], [3.627, 10.478, 18.999], [6.57, 10.331, 17.126], [1.795, 5.983, 22.681], [3.546, 6.304, 20.866], [1.793, 3.544, 22.621], [7.046, 6.305, 20.873], [1.373, 0.042, 15.94], [3.54, 3.573, 20.671], [0.044, 4.833, 22.25], [4.41, 3.468, 16.777], [0.046, 8.824, 20.68], [8.744, 9.888, 15.283], [1.99, 6.642, 17.191], [3.542, 4.834, 22.252], [5.295, 2.169, 21.159], [9.11, 10.256, 18.544], [2.13, 9.502, 13.651], [7.048, 10.087, 22.264], [3.943, 0.366, 17.083], [1.795, 2.169, 21.152], [5.738, 1.595, 16.978], [1.8, 8.795, 22.63], [8.795, 3.545, 22.624], [0.041, 3.575, 20.667], [0.078, 10.001, 14.627], [3.202, 10.05, 15.357], [7.418, 9.315, 18.624], [2.108, 2.099, 19.039], [7.044, 3.578, 20.673], [7.046, 1.054, 20.874], [8.798, 8.796, 22.638], [9.164, 3.391, 14.769], [1.786, 10.112, 18.821], [7.044, 4.834, 22.257], [7.929, 3.731, 16.206], [5.044, 8.034, 16.956], [8.865, 7.703, 18.968], [8.801, 0.738, 22.685], [7.274, 8.871, 14.537], [7.028, 7.765, 17.275], [5.1, 8.888, 18.78], [0.172, 7.778, 16.911], [6.395, 4.968, 15.841], [3.555, 8.827, 20.678], [8.26, 7.144, 15.06], [8.798, 7.423, 21.166], [8.959, 3.384, 12.812], [5.318, 8.769, 15.124], [6.533, 0.633, 11.203], [3.962, 2.63, 11.603], [5.714, 2.195, 12.497], [0.102, 8.08, 13.707], [9.206, 9.149, 10.578], [9.111, 6.596, 13.403], [1.704, 5.816, 15.336]]}, "structure_after_r2SCAN": {"cell_angstrom": [10.5, 10.5, 28.0], "elements": "O O O O O Si O Si O O O O Si O Si O Si O Si O O O O Si O Si Si Si O Si O O O Si O Si Si O Si Si O O Si O O Si O Si O O O O O O O Si Si O O O O Si O O O O O O Si O O Si O Hf O O O O Hf Hf O O Hf O O Hf O O Hf O Hf O O O O O Hf O Hf O O O O O O O Hf O O O Hf Hf Hf O O Hf O Hf Hf O O O Hf Hf Hf O O O O O O Hf Hf Hf O O Hf O O O O O O Hf Tm O Tm Mg O O O Mg O", "tags": "000101110101011001100000000101101110000000101101110011000101111110111101122221211211221121212222121122221221211221121212221111222112111211111212111111111", "positions_angstrom": [[1.98, 3.914, 8.072], [7.871, 2.614, 8.189], [5.545, 5.747, 6.694], [4.538, 6.652, 9.529], [4.013, 0.08, 6.113], [0.961, 1.476, 12.149], [3.687, 4.32, 10.78], [0.892, 4.548, 11.814], [9.98, 6.447, 5.312], [8.611, 4.222, 10.344], [4.756, 4.007, 8.461], [6.468, 8.841, 10.524], [0.583, 4.335, 8.801], [7.82, 8.239, 12.681], [5.301, 8.108, 9.453], [0.914, 9.46, 9.051], [7.845, 2.907, 6.574], [0.344, 2.974, 11.761], [3.895, 10.44, 9.384], [8.814, 4.104, 6.053], [8.344, 1.584, 5.739], [6.611, 7.559, 8.371], [1.002, 4.284, 5.658], [5.262, 9.753, 6.73], [1.362, 9.98, 6.537], [8.335, 0.04, 6.261], [10.143, 5.045, 6.152], [0.266, 9.476, 10.532], [5.351, 8.254, 6.106], [2.503, 5.589, 14.063], [0.477, 0.494, 10.954], [2.798, 0.661, 8.365], [8.151, 6.738, 10.571], [5.712, 1.416, 13.941], [-0.068, 1.064, 13.362], [9.176, 7.733, 5.95], [5.084, 4.227, 6.892], [10.095, 8.07, 7.247], [2.203, 3.553, 6.484], [0.196, 9.522, 7.602], [6.27, 3.27, 6.324], [4.989, 9.603, 8.316], [4.708, 4.916, 16.031], [9.394, 0.018, 7.516], [8.234, 1.769, 10.69], [4.682, 5.003, 9.787], [2.123, 1.965, 6.178], [1.453, 8.17, 12.97], [4.296, 0.969, 14.54], [4.687, 1.067, 10.203], [6.756, 10.362, 6.601], [8.835, 9.25, 5.332], [1.099, 8.405, 11.4], [6.428, 2.218, 15.152], [10.26, 2.956, 8.974], [2.582, 0.539, 6.766], [6.294, 7.138, 6.823], [3.931, 9.011, 10.177], [7.734, 7.048, 6.142], [3.978, 5.116, 14.587], [6.191, 4.933, 10.364], [7.576, 5.286, 11.012], [7.63, 5.106, 12.602], [10.164, 5.246, 12.568], [2.511, 1.559, 12.276], [10.331, 5.324, 7.754], [2.507, 6.982, 13.186], [0.952, 4.998, 10.245], [8.74, 2.806, 9.542], [2.092, 4.505, 12.909], [3.7, 4.014, 6.075], [7.923, 8.231, 11.073], [8.935, 5.074, 17.204], [1.64, 7.51, 21.186], [5.138, 0.827, 22.714], [-0.11, 1.14, 20.887], [5.137, 3.634, 22.652], [4.23, 6.169, 17.017], [8.641, 2.26, 21.181], [3.164, 3.528, 18.609], [2.028, 4.987, 18.138], [1.638, 0.827, 22.709], [8.718, 6.931, 16.983], [7.209, 2.606, 17.673], [5.142, 8.887, 22.66], [5.141, 7.511, 21.19], [6.59, 0.101, 13.383], [2.92, 8.37, 16.522], [3.391, 10.175, 22.285], [1.498, 7.54, 19.047], [-0.108, 10.177, 22.283], [4.774, 1.912, 19.008], [3.39, 1.141, 20.894], [8.64, 6.074, 22.711], [5.135, 6.073, 22.713], [6.894, 8.919, 20.708], [0.058, 9.089, 18.644], [-0.11, 6.393, 20.892], [3.469, 10.543, 19.032], [6.452, 10.411, 17.186], [1.638, 6.073, 22.707], [3.39, 6.394, 20.891], [1.636, 3.634, 22.646], [6.889, 6.395, 20.898], [1.243, 0.107, 15.935], [3.383, 3.663, 20.696], [-0.113, 4.923, 22.276], [4.283, 3.519, 16.803], [-0.11, 8.914, 20.705], [8.636, 9.903, 15.275], [1.838, 6.704, 17.209], [3.386, 4.924, 22.278], [5.139, 2.259, 21.184], [8.964, 10.315, 18.591], [2.021, 9.513, 13.683], [6.891, 10.177, 22.29], [3.842, 0.387, 17.106], [1.639, 2.259, 21.178], [5.622, 1.67, 17.054], [1.643, 8.885, 22.655], [8.639, 3.635, 22.65], [-0.115, 3.665, 20.693], [-0.029, 10.029, 14.621], [3.079, 10.106, 15.383], [7.28, 9.361, 18.651], [1.972, 2.164, 19.058], [6.888, 3.668, 20.698], [6.89, 1.144, 20.9], [8.642, 8.886, 22.663], [9.033, 3.342, 14.767], [1.636, 10.179, 18.826], [6.888, 4.924, 22.282], [7.839, 3.753, 16.227], [4.906, 8.086, 16.989], [8.706, 7.753, 18.977], [8.645, 0.828, 22.711], [7.159, 8.873, 14.566], [6.909, 7.869, 17.218], [4.966, 8.927, 18.818], [0.029, 7.833, 16.917], [6.296, 4.986, 15.876], [3.399, 8.917, 20.704], [8.152, 7.145, 15.052], [8.641, 7.513, 21.191], [8.891, 3.337, 12.795], [5.204, 8.818, 15.157], [6.52, 0.652, 11.248], [3.917, 2.616, 11.577], [5.658, 2.208, 12.509], [-0.007, 8.094, 13.713], [9.143, 9.17, 10.556], [9.034, 6.592, 13.409], [1.591, 5.835, 15.359]]}, "notes_on_the_results": {"known_limit": "Where our DFT code holds a lanthanide's 4f shell in the core, it uses pslibrary's PAW files with an added f projector. That projector was set by agreement with VASP, so a repeat in VASP isn't wholly independent. "}, "run_times": ["melt and quench of 2 cells with the learned potential PET-MAD, 64 runs (153 atoms): 1,889 to 3,567 s each on 4 vCPUs (AMD EPYC, Intel Xeon).", "r²SCAN relaxation in our DFT code, 128 runs (153 atoms): 100 to 646 s each on 16 vCPUs (AMD EPYC, Intel Xeon).", "HSE06 single point in our DFT code, 4 runs (153 atoms): 414 to 759 s each on 16 vCPUs (AMD EPYC)."]}